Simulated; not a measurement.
{"formula": "C10H14MnN4O8", "space_group": "P-1", "property": "magnetic ground state among collinear orders", "method": {"name": "r²SCAN+rVV10", "program": "dft", "known_error": "On insulators without a U in our tests, it told rightly whether a magnet has a net moment or is an antiferromagnet in 124 of 135, missed measured ordered moments by 0.4 μB on average, and gave an order to 9 of 22 that really have none. Its competing phases and elements may have used any of our builds. Put on one zero, their energies agreed within 0.13 meV per atom in nine of ten, but about one magnetic run in fifty ended in another state."}, "notes": ["The moments are spins alone, and a site's is that within a sphere whose radius is about 0.4 of its atom's shortest bond.", "Without a U, the gap in r²SCAN+rVV10 of a compound with moments on an open d shell can be several times too narrow."], "caution": "Some of these results are doubtful; see the notes after them.", "values": {"magnetic_order": "ferromagnetic", "kind_of_order_is_decided_in_this_method": false, "net_moment_μB_per_formula_unit": 5.0, "magnetisation_T": 0.17, "site_moments_μB": {"Mn": 4.17}, "list_of_orders": [{"order": "spins opposed in all of the Mn–Mn pairs at 5.20 Å, none at 7.11 Å and all at 9.65 Å", "energy_meV_per_magnetic_atom": -0.1}, {"order": "spins opposed in all of the Mn–Mn pairs at 5.20 Å, none at 7.11 Å and none at 9.65 Å", "energy_meV_per_magnetic_atom": -0.1}, {"order": "spins opposed in all of the Mn–Mn pairs at 5.20 Å, all at 7.11 Å and all at 9.65 Å", "energy_meV_per_magnetic_atom": -0.1}, {"order": "spins opposed in all of the Mn–Mn pairs at 5.20 Å, all at 7.11 Å and none at 9.65 Å", "energy_meV_per_magnetic_atom": -0.1}, {"order": "parallel spins", "energy_meV_per_magnetic_atom": 0}]}, "structure": {"cell": {"a": 5.195, "b": 7.111, "c": 9.653, "alpha": 81.31, "beta": 91.03, "gamma": 73.63}, "sites": [["Mn", "1a", 0, 0, 0], ["C", "2i", 0.1079, 0.1717, 0.7178], ["C", "2i", 0.1625, 0.6894, 0.2584], ["C", "2i", 0.2906, 0.5173, 0.3516], ["C", "2i", 0.3604, 0.5271, 0.8061], ["C", "2i", 0.4634, 0.5953, 0.6825], ["O", "2i", 0.1812, 0.205, 0.0877], ["O", "2i", 0.2108, 0.2119, 0.6047], ["O", "2i", 0.2123, 0.0287, 0.8145], ["O", "2i", 0.2663, 0.0343, 0.3627], ["N", "2i", 0.2714, 0.7445, 0.1408], ["N", "2i", 0.4909, 0.3608, 0.8915], ["H", "2i", 0.1683, 0.6071, 0.8405], ["H", "2i", 0.1982, 0.4738, 0.446], ["H", "2i", 0.2312, 0.1, 0.4446], ["H", "2i", 0.2505, 0.1517, 0.1856], ["H", "2i", 0.319, 0.249, 0.034], ["H", "2i", 0.3513, 0.7327, 0.6167], ["H", "2i", 0.4534, 0.9499, 0.3769]], "relaxed_in": "r²SCAN+rVV10", "starting_structure": "a measured one from the Crystallography Open Database"}, "ground_state": {"method": "r²SCAN+rVV10", "program": "dft", "energy_above_hull_meV_per_atom": 215}, "notes_on_the_results": {"notes": ["By their coarse meshes of k-points, the list's energies can be several meV off.", "The lowest orders that were compared lie within 1 meV per magnetic atom of each other, so in this method the crystal would order only below about 10 K, if at all, unless other pairs of spins couple more strongly.", "Its volume ends 5% smaller than in the measured structure from which it began. The calculation leaves out thermal and zero-point expansion.", "The magnetic order is undecided, since the lowest states are too close to rank with confidence. One of them has opposed spins and no net moment, and the values are for another.", "No state is clearly lower than this one, of those found from eight collinear starts. The list's distances and energies, per Mn, are from rougher runs with fewer k-points, on the structure relaxed from parallel spins. With the full k-points, and relaxed only where that promised a gain, the best other state lies 0.1 meV per Mn lower. That is so slight that parallel spins are shown by convention. The gap depends on the order: in r²SCAN+rVV10 and on the same k-points, another state, with opposed spins and no net moment, has a gap that is 0.07 eV wider. The list leaves out further states, from −0.1 up.", "Other spin states of Mn were relaxed from the one that is given, of a net 5 μB per Mn, with any net moment held. They kept its symmetry, so another distortion could lower them. The state of 3 μB lies 284 meV per Mn higher. Holding a net 1 μB per Mn in place of 5 costs 1.6 eV with no atom moved, so that wasn't relaxed."]}}